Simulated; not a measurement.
{"material": "P4/nmm CuMnAs(001) on Pnma SrNbO₃(101)", "family": "joints between two conductors", "design": {"substrate": "SrNbO3", "film": "CuMnAs", "fit": 1}, "method": "Our DFT code. r²SCAN+rVV10 with PAW at 480 eV and a dipole correction, on two stoichiometric slabs that meet at one interface, in vacuum. Each slab is about 12 Å thick. The learned potential PET-MAD, with D3, thins the strained film, relaxes each slab's far face, and searches the placings of a few stored endings. It moves a magnetic metal, and some other magnets, only as a whole, and those thin as a usual metal does. For up to three pairs of endings, DFT then relaxes up to 6 Å on each side of the interface, with the rest of the film rigid, and the same atoms of each slab alone. The values are those of the pair with the highest work of separation less the cost of its two cuts, which is the potential's less what the bare slabs gain in DFT. The crystals were relaxed once beforehand in VASP's r²SCAN+rVV10, and PET-MAD ranked their faces.", "check_against_measurements": {"summary": "The works were compared with published values for 30 pairs. The 6 pairs of solid elements, whose values rest on estimated surface energies, were 0.27 J/m² off (root mean square), but the 24 of a metal on a carbide, nitride or boride, mostly measured as liquid drops and then raised by 28% (the median by which the solid metals' calculated surface energies exceed their liquids' measured surface tensions), were 1.3 J/m² too high on average, and their differences hardly beat predicting none (1.15 against 1.26 J/m²). The work functions of 41 faces, nearly all of elements, were 0.31 eV off, and 0.11 eV too low on average. Works between other compounds, and the distance, are unchecked. About a fifth of the library was added after this comparison: most of its magnets, ordered alloys and semimetals, every crystal of over 24 atoms, and those with Pr, Nd or a noble gas.", "properties": {"work of separation": {"bar": "missed, with an error in a change of 1.18 J/m², against a bar of 0.45 and 1.44 for predicting no change", "least_change_taken_as_resolved": "1.45 J/m²"}, "contact potential": {"bar": "missed, with an error in a change of 0.41 eV, against a bar of 0.30 and 0.82 for predicting no change", "least_change_taken_as_resolved": "0.45 eV"}}}, "no_result": "The electrons did not reach self-consistency.", "run_times": ["structure search with the learned potential PET-MAD and D3 (120 atoms): 318 s on 16 vCPUs (AMD EPYC).", "a step, with no result: 14,154 s on 16 vCPUs (Intel Xeon).", "r²SCAN+rVV10 relaxation of a slab in our DFT code, 3 runs (60 to 120 atoms): 183 to 1,602 s each on 16 vCPUs (Intel Xeon).", "r²SCAN+rVV10 relaxation of a slab in our DFT code, 4 runs (60 to 120 atoms): 218 to 11,152 s each on 16 vCPUs (Intel Xeon).", "r²SCAN+rVV10 single point of a slab in our DFT code, 2 runs (60 atoms): 226 to 248 s each on 16 vCPUs (Intel Xeon).", "r²SCAN+rVV10 single point of a slab in our DFT code, 2 runs (60 atoms): 238 to 239 s each on 16 vCPUs (Intel Xeon).", "r²SCAN+rVV10 single point of a slab in our DFT code (120 atoms): 429 s on 60 vCPUs (AMD EPYC)."]}